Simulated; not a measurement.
{"formula": "Pd2Si", "space_group": "P-62m", "property": "relaxed structure and ground state", "method": {"name": "PBE", "program": "dft", "in_general": "The crystal is relaxed with density functional theory in a plane-wave PAW code, using PBE, a GGA functional, with spin. DFT starts from a learned potential's guess (PET-MAD or PET-OMat) where that lies near the starting structure, and from the starting structure too where the guess goes far. A few collinear magnetic orders are tried wherever a moment survives, and the relaxation keeps the starting symmetry unless such an order lowers it. All this is at 0 K, for perfectly ordered crystals, without zero-point energy, spin–orbit coupling, a Hubbard U or long-range dispersion forces."}, "structure": {"cell": {"a": 6.519, "c": 3.528}, "sites": [["Pd", "3f", 0.3939, 0, 0], ["Pd", "3g", 0.7351, 0, 0.5], ["Si", "1a", 0, 0, 0], ["Si", "2d", "1/3", "2/3", 0.5]], "relaxed_in": "PBE", "starting_structure": "a measured one from the Crystallography Open Database", "before_relaxation": {"space_group": "P-62m", "cell": {"a": 6.496, "c": 3.433}, "sites": [["Pd", "3f", 0.3938, 0, 0], ["Pd", "3g", 0.7364, 0, 0.5], ["Si", "1a", 0, 0, 0], ["Si", "2d", "1/3", "2/3", 0.5]]}}, "values": {"volume_Å3_per_atom": 14.43, "density_g_per_cm3": 9.24, "formation_energy_eV_per_atom": -0.689, "band_gap_eV": 0.0, "magnetic_order": "none"}, "measured": ["Measured at an unlisted temperature: a = 6.496 Å and c = 3.433 Å (Acta Chemica Scandinavica 20, 2381, 1966; COD 9017376). The relaxed volume is 3.5% larger. In the measured cell, the relaxed fractional coordinates put every atom within 0.01 Å of its measured place."], "notes_on_the_results": {"notes": ["Relaxed Pd₂Si: space group P-62m, 9 atoms in the primitive cell, 14.43 Å³ per atom, 9.24 g/cm³", "Neighbours: Pd1 has 5 Si (1 at 2.57 and 4 at 2.67 Å) and 6 Pd (2 at 2.84 and 4 at 2.87 Å). Pd2 has 4 Si (2 at 2.43 and 2 at 2.47 Å) and 8 Pd (2 at 2.84, 4 at 2.87 and 2 at 2.99 Å) [distorted cuboctahedron]. Si1 has 9 Pd (6 at 2.47 and 3 at 2.57 Å) [tricapped trigonal prism]. Si2 has 9 Pd (3 at 2.43 and 6 at 2.67 Å). The shortest Si–Si distance is 3.53 Å.", "Formation energy: −0.689 eV per atom, from fcc Pd (space group Fm-3m) and Si (space group Fd-3m).", "Magnetism: no moments. No lower state came from starting with parallel spins.", "Band gap (PBE): none, so it is a metal. Its electrons could fill whole bands, but these overlap the next by at least 1.62 eV. The density of states at the Fermi level, averaged over about 0.1 eV, is 0.21 per eV per atom."]}, "run_times": {"this_calculation": ["PBE single point, 5 runs (9 atoms): from 8 s (360 k-points, light settings) to 39 s (360 k-points, spin-polarised, light settings) on 4 vCPUs, summing to 88 s.", "PBE relaxation (9 atoms, 396 k-points, 7 steps): 51 s on 4 vCPUs (AMD EPYC).", "PBE single point with band energies (9 atoms, 396 k-points, bands at 158 k-points): 26 s on 4 vCPUs (AMD EPYC).", "Together these used 11 vCPU-minutes."]}}